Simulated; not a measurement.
{"material": "amorphous Ge₂In₂O₇ on GaN", "family": "amorphous insulators on GaN and silicon carbide", "design": {"channel": "GaN", "host": "In", "guest": "Ge", "share": 0.5, "nitrogen": 0}, "what": "one periodic stack of amorphous Ge₂In₂O₇ and GaN(0001), with two interfaces", "formula": "Ga120In22Ge22H18N120O86", "method": "Quenched from the melt with the learned potential PET-MAD, and partly relaxed in r²SCAN with the channel's inner planes held. The barriers use this stack's line-up, HSE06 edges for the channel, and dielectric-dependent PBE0 edges for the vibrating glass. The channel is two mirrored halves, whose backs are capped with hydrogen and face each other across a gap.", "check_against_measurements": {"summary": "Barriers for holes were compared with 18 photoemission values from three groups, mostly of simple oxides on GaN. A change of insulator within one group's values was 0.63 eV off, against 1.03 eV for predicting no change, but among the metal oxides alone it was hardly better than predicting no change. Barriers for electrons failed the same check (1.6 eV off, no better than no change), and oxynitrides, the interface's own dipole and the other properties are unchecked.", "properties": {"barrier for holes": {"bar": "missed, with an error in a change of 0.63 eV, where 0.5 was allowed and predicting no change gives 1.03", "least_change_taken_as_resolved": "0.65 eV"}}, "failed": {"barrier for electrons": "an error in a change of 1.63 eV, against a bar of 0.50 and 1.60 for predicting no change"}}, "known_limit": "Against 12 measured cases on GaN and SiC, ten of this method's conduction edges were within about 0.8 eV, as often high as low. MgO's was about 3 eV too low, and that of an oxide of Al and Ti 1.5 eV too high. So a change in the barrier for electrons between insulators was no better than predicting none.", "caveats": ["By our own rule, a cell is partly crystallised if its cations' strongest Bragg peak is over half a perfect crystal's. Glassy ones have 0.15 to 0.4 of it, and some lie between.", "The hybrid's gaps of these glasses can miss those of real films by about 2 eV either way. Silica's is 9.9 eV against a measured 8.9 (Afanas'ev and Stesmans, 2000), and MgO's barriers on GaN are 2.3 eV for holes and 0.1 for electrons, against a measured 1.2 and 2.8 (Supardan and colleagues, 2019)."], "quench_ps": 14.1, "partly_crystallised": false, "strongest_bragg_peak_of_the_cations": 0.22, "barriers_ev": {"electrons": -1.005, "holes": 1.816}, "r2scan_gap_at_one_k_point_ev": 1.58, "largest_force_left_ev_angstrom": 0.041, "structure_from_learned_potential": {"lattice_angstrom": [[9.567, 5.524, 0.0], [-9.567, 5.524, 0.0], [0.0, 0.0, 48.282]], "sites_fractional": [["Ga", 0.0054, 0.501, 0.5795], ["Ga", 0.1657, 0.8316, 0.5802], ["Ga", 0.0136, 0.0209, 0.5792], ["Ga", 0.175, 0.3226, 0.5814], ["Ga", 0.3287, 0.6616, 0.5801], ["Ga", 0.3412, 0.1649, 0.5803], ["Ga", 0.4893, 0.4877, 0.5805], ["Ga", 0.6726, 0.8327, 0.5819], ["Ga", 0.5098, 0.9973, 0.5829], ["Ga", 0.6723, 0.3355, 0.5828], ["Ga", 0.8352, 0.6671, 0.5821], ["Ga", 0.8455, 0.1735, 0.585], ["N", 0.168, 0.6689, 0.5665], ["N", 0.3402, 0.9962, 0.569], ["N", 0.1855, 0.1675, 0.564], ["N", 0.3304, 0.4997, 0.5664], ["N", 0.5032, 0.8281, 0.5689], ["N", 0.5066, 0.331, 0.5675], ["N", 0.6623, 0.6598, 0.5695], ["N", 0.8341, 0.0013, 0.5686], ["N", 0.6735, 0.1669, 0.5696], ["N", 0.8383, 0.5037, 0.568], ["N", 0.0017, 0.841, 0.569], ["N", 0.0074, 0.3351, 0.5681], ["Ga", 0.1667, 0.6666, 0.5267], ["Ga", 0.3347, 1.0, 0.528], ["Ga", 0.169, 0.1674, 0.5256], ["Ga", 0.3323, 0.4995, 0.527], ["Ga", 0.5005, 0.8329, 0.528], ["Ga", 0.5009, 0.3326, 0.5274], ["Ga", 0.6657, 0.6655, 0.5282], ["Ga", 0.8329, 0.001, 0.528], ["Ga", 0.6681, 0.1669, 0.5288], ["Ga", 0.8334, 0.5001, 0.5277], ["Ga", 0.0002, 0.8346, 0.5279], ["Ga", 0.0006, 0.3327, 0.528], ["N", 0.0, 0.5, 0.5141], ["N", 0.1667, 0.8333, 0.5141], ["N", 0.0, 0.0, 0.5141], ["N", 0.1667, 0.3333, 0.5141], ["N", 0.3333, 0.6667, 0.5141], ["N", 0.3333, 0.1667, 0.5141], ["N", 0.5, 0.5, 0.5141], ["N", 0.6667, 0.8333, 0.5141], ["N", 0.5, 0.0, 0.5141], ["N", 0.6667, 0.3333, 0.5141], ["N", 0.8333, 0.6667, 0.5141], ["N", 0.8333, 0.1667, 0.5141], ["Ga", 0.0, 0.5, 0.4735], ["Ga", 0.1667, 0.8333, 0.4735], ["Ga", 0.0, 0.0, 0.4735], ["Ga", 0.1667, 0.3333, 0.4735], ["Ga", 0.3333, 0.6667, 0.4735], ["Ga", 0.3333, 0.1667, 0.4735], ["Ga", 0.5, 0.5, 0.4735], ["Ga", 0.6667, 0.8333, 0.4735], ["Ga", 0.5, 0.0, 0.4735], ["Ga", 0.6667, 0.3333, 0.4735], ["Ga", 0.8333, 0.6667, 0.4735], ["Ga", 0.8333, 0.1667, 0.4735], ["N", 0.1667, 0.6667, 0.4603], ["N", 0.3333, 1.0, 0.4603], ["N", 0.1667, 0.1667, 0.4603], ["N", 0.3333, 0.5, 0.4603], ["N", 0.5, 0.8333, 0.4603], ["N", 0.5, 0.3333, 0.4603], ["N", 0.6667, 0.6667, 0.4603], ["N", 0.8333, 1.0, 0.4603], ["N", 0.6667, 0.1667, 0.4603], ["N", 0.8333, 0.5, 0.4603], ["N", 0.0, 0.8333, 0.4603], ["N", 1.0, 0.3333, 0.4603], ["Ga", 0.1667, 0.6667, 0.4197], ["Ga", 0.3333, 1.0, 0.4197], ["Ga", 0.1667, 0.1667, 0.4197], ["Ga", 0.3333, 0.5, 0.4197], ["Ga", 0.5, 0.8333, 0.4197], ["Ga", 0.5, 0.3333, 0.4197], ["Ga", 0.6667, 0.6667, 0.4197], ["Ga", 0.8333, 1.0, 0.4197], ["Ga", 0.6667, 0.1667, 0.4197], ["Ga", 0.8333, 0.5, 0.4197], ["Ga", 0.0, 0.8333, 0.4197], ["Ga", 1.0, 0.3333, 0.4197], ["N", 0.0, 0.5, 0.4065], ["N", 0.1667, 0.8333, 0.4065], ["N", 0.0, 0.0, 0.4065], ["N", 0.1667, 0.3333, 0.4065], ["N", 0.3333, 0.6667, 0.4065], ["N", 0.3333, 0.1667, 0.4065], ["N", 0.5, 0.5, 0.4065], ["N", 0.6667, 0.8333, 0.4065], ["N", 0.5, 0.0, 0.4065], ["N", 0.6667, 0.3333, 0.4065], ["N", 0.8333, 0.6667, 0.4065], ["N", 0.8333, 0.1667, 0.4065], ["Ga", 0.0, 0.5, 0.366], ["Ga", 0.1667, 0.8333, 0.366], ["Ga", 0.0, 0.0, 0.366], ["Ga", 0.1667, 0.3333, 0.366], ["Ga", 0.3333, 0.6667, 0.366], ["Ga", 0.3333, 0.1667, 0.366], ["Ga", 0.5, 0.5, 0.366], ["Ga", 0.6667, 0.8333, 0.366], ["Ga", 0.5, 0.0, 0.366], ["Ga", 0.6667, 0.3333, 0.366], ["Ga", 0.8333, 0.6667, 0.366], ["Ga", 0.8333, 0.1667, 0.366], ["N", 0.1667, 0.6667, 0.3527], ["N", 0.3333, 1.0, 0.3527], ["N", 0.1667, 0.1667, 0.3527], ["N", 0.3333, 0.5, 0.3527], ["N", 0.5, 0.8333, 0.3527], ["N", 0.5, 0.3333, 0.3527], ["N", 0.6667, 0.6667, 0.3527], ["N", 0.8333, 1.0, 0.3527], ["N", 0.6667, 0.1667, 0.3527], ["N", 0.8333, 0.5, 0.3527], ["N", 0.0, 0.8333, 0.3527], ["N", 1.0, 0.3333, 0.3527], ["H", 0.3333, 1.0, 0.3316], ["H", 0.1667, 0.1667, 0.3316], ["H", 0.3333, 0.5, 0.3316], ["H", 0.5, 0.8333, 0.3316], ["H", 0.6667, 0.6667, 0.3316], ["H", 0.6667, 0.1667, 0.3316], ["H", 0.8333, 0.5, 0.3316], ["H", 0.0, 0.8333, 0.3316], ["H", 1.0, 0.3333, 0.3316], ["Ga", 0.9964, 0.5045, 0.0006], ["Ga", 0.1665, 0.8342, 0.0009], ["Ga", 0.999, 0.9986, 0.0014], ["Ga", 0.164, 0.335, 0.9999], ["Ga", 0.3322, 0.6698, 0.9991], ["Ga", 0.3359, 0.1733, 0.9991], ["Ga", 0.5018, 0.5052, 0.9999], ["Ga", 0.6634, 0.8372, 0.0016], ["Ga", 0.4966, 0.0001, 0.9989], ["Ga", 0.6681, 0.3371, 0.9988], ["Ga", 0.8331, 0.6714, 0.0021], ["Ga", 0.8325, 0.1672, 0.9991], ["N", 0.1669, 0.6678, 0.014], ["N", 0.3331, 0.0064, 0.0128], ["N", 0.1694, 0.1712, 0.0129], ["N", 0.3323, 0.5008, 0.0122], ["N", 0.4951, 0.8352, 0.014], ["N", 0.5005, 0.3371, 0.0129], ["N", 0.6642, 0.6695, 0.0141], ["N", 0.8328, 0.0019, 0.014], ["N", 0.6657, 0.168, 0.0118], ["N", 0.8296, 0.5018, 0.014], ["N", 0.0018, 0.8361, 0.0148], ["N", 0.9984, 0.336, 0.0132], ["Ga", 0.1671, 0.6668, 0.0538], ["Ga", 0.3336, 0.0011, 0.0533], ["Ga", 0.1678, 0.1676, 0.0534], ["Ga", 0.3332, 0.5003, 0.0531], ["Ga", 0.4988, 0.8335, 0.0537], ["Ga", 0.5002, 0.3337, 0.0533], ["Ga", 0.6662, 0.6669, 0.0541], ["Ga", 0.8333, 0.0005, 0.0538], ["Ga", 0.6666, 0.1667, 0.0528], ["Ga", 0.8327, 0.4997, 0.0539], ["Ga", 0.0007, 0.8339, 0.0543], ["Ga", 0.9996, 0.3335, 0.0534], ["N", 0.0, 0.5, 0.067], ["N", 0.1667, 0.8333, 0.067], ["N", 0.0, 0.0, 0.067], ["N", 0.1667, 0.3333, 0.067], ["N", 0.3333, 0.6667, 0.067], ["N", 0.3333, 0.1667, 0.067], ["N", 0.5, 0.5, 0.067], ["N", 0.6667, 0.8333, 0.067], ["N", 0.5, 0.0, 0.067], ["N", 0.6667, 0.3333, 0.067], ["N", 0.8333, 0.6667, 0.067], ["N", 0.8333, 0.1667, 0.067], ["Ga", 0.0, 0.5, 0.1076], ["Ga", 0.1667, 0.8333, 0.1076], ["Ga", 0.0, 0.0, 0.1076], ["Ga", 0.1667, 0.3333, 0.1076], ["Ga", 0.3333, 0.6667, 0.1076], ["Ga", 0.3333, 0.1667, 0.1076], ["Ga", 0.5, 0.5, 0.1076], ["Ga", 0.6667, 0.8333, 0.1076], ["Ga", 0.5, 0.0, 0.1076], ["Ga", 0.6667, 0.3333, 0.1076], ["Ga", 0.8333, 0.6667, 0.1076], ["Ga", 0.8333, 0.1667, 0.1076], ["N", 0.1667, 0.6667, 0.1208], ["N", 0.3333, 1.0, 0.1208], ["N", 0.1667, 0.1667, 0.1208], ["N", 0.3333, 0.5, 0.1208], ["N", 0.5, 0.8333, 0.1208], ["N", 0.5, 0.3333, 0.1208], ["N", 0.6667, 0.6667, 0.1208], ["N", 0.8333, 1.0, 0.1208], ["N", 0.6667, 0.1667, 0.1208], ["N", 0.8333, 0.5, 0.1208], ["N", 0.0, 0.8333, 0.1208], ["N", 1.0, 0.3333, 0.1208], ["Ga", 0.1667, 0.6667, 0.1614], ["Ga", 0.3333, 1.0, 0.1614], ["Ga", 0.1667, 0.1667, 0.1614], ["Ga", 0.3333, 0.5, 0.1614], ["Ga", 0.5, 0.8333, 0.1614], ["Ga", 0.5, 0.3333, 0.1614], ["Ga", 0.6667, 0.6667, 0.1614], ["Ga", 0.8333, 1.0, 0.1614], ["Ga", 0.6667, 0.1667, 0.1614], ["Ga", 0.8333, 0.5, 0.1614], ["Ga", 0.0, 0.8333, 0.1614], ["Ga", 1.0, 0.3333, 0.1614], ["N", 0.0, 0.5, 0.1746], ["N", 0.1667, 0.8333, 0.1746], ["N", 0.0, 0.0, 0.1746], ["N", 0.1667, 0.3333, 0.1746], ["N", 0.3333, 0.6667, 0.1746], ["N", 0.3333, 0.1667, 0.1746], ["N", 0.5, 0.5, 0.1746], ["N", 0.6667, 0.8333, 0.1746], ["N", 0.5, 0.0, 0.1746], ["N", 0.6667, 0.3333, 0.1746], ["N", 0.8333, 0.6667, 0.1746], ["N", 0.8333, 0.1667, 0.1746], ["Ga", 0.0, 0.5, 0.2152], ["Ga", 0.1667, 0.8333, 0.2152], ["Ga", 0.0, 0.0, 0.2152], ["Ga", 0.1667, 0.3333, 0.2152], ["Ga", 0.3333, 0.6667, 0.2152], ["Ga", 0.3333, 0.1667, 0.2152], ["Ga", 0.5, 0.5, 0.2152], ["Ga", 0.6667, 0.8333, 0.2152], ["Ga", 0.5, 0.0, 0.2152], ["Ga", 0.6667, 0.3333, 0.2152], ["Ga", 0.8333, 0.6667, 0.2152], ["Ga", 0.8333, 0.1667, 0.2152], ["N", 0.1667, 0.6667, 0.2284], ["N", 0.3333, 1.0, 0.2284], ["N", 0.1667, 0.1667, 0.2284], ["N", 0.3333, 0.5, 0.2284], ["N", 0.5, 0.8333, 0.2284], ["N", 0.5, 0.3333, 0.2284], ["N", 0.6667, 0.6667, 0.2284], ["N", 0.8333, 1.0, 0.2284], ["N", 0.6667, 0.1667, 0.2284], ["N", 0.8333, 0.5, 0.2284], ["N", 0.0, 0.8333, 0.2284], ["N", 1.0, 0.3333, 0.2284], ["H", 0.3333, 1.0, 0.2496], ["H", 0.1667, 0.1667, 0.2496], ["H", 0.3333, 0.5, 0.2496], ["H", 0.5, 0.8333, 0.2496], ["H", 0.6667, 0.6667, 0.2496], ["H", 0.6667, 0.1667, 0.2496], ["H", 0.8333, 0.5, 0.2496], ["H", 0.0, 0.8333, 0.2496], ["H", 1.0, 0.3333, 0.2496], ["O", 0.0805, 0.0639, 0.831], ["O", 0.405, 0.1369, 0.7553], ["O", 0.7001, 0.053, 0.8012], ["O", 0.5018, 0.9652, 0.6209], ["O", 0.6251, 0.978, 0.7529], ["O", 0.7832, 0.7533, 0.6738], ["Ge", 0.5997, 0.8784, 0.7195], ["O", 0.6212, 0.0219, 0.6988], ["O", 0.2386, 0.7333, 0.7156], ["O", 0.6365, 0.8292, 0.9645], ["Ge", 0.3137, 0.5816, 0.8178], ["O", 0.1223, 0.4244, 0.8979], ["O", 0.7678, 0.8863, 0.7223], ["O", 0.0176, 0.5154, 0.6179], ["O", 0.1929, 0.1423, 0.88], ["O", 0.99, 0.5216, 0.9634], ["O", 0.5176, 0.6019, 0.6495], ["In", 0.7685, 0.2016, 0.8333], ["O", 0.661, 0.3476, 0.9608], ["Ge", 0.7895, 0.1138, 0.7675], ["O", 0.3673, 0.1988, 0.9578], ["O", 0.8404, 0.7051, 0.9652], ["O", 0.3589, 0.3843, 0.6091], ["O", 0.052, 0.5898, 0.6665], ["In", 0.6853, 0.7075, 0.9406], ["O", 0.4404, 0.8567, 0.855], ["O", 0.8373, 0.2122, 0.7328], ["Ge", 0.9513, 0.8929, 0.8413], ["O", 0.3065, 0.5497, 0.8533], ["In", 0.0347, 0.1918, 0.8041], ["O", 0.444, 0.3076, 0.6674], ["Ge", 0.6715, 0.5216, 0.8883], ["O", 0.5452, 0.7679, 0.689], ["O", 0.5979, 0.2354, 0.8055], ["In", 0.6148, 0.5104, 0.7485], ["In", 0.4839, 0.7771, 0.6434], ["O", 0.7987, 0.8518, 0.8251], ["O", 0.3933, 0.9547, 0.7985], ["O", 0.144, 0.2122, 0.7673], ["O", 0.5319, 0.3895, 0.9098], ["Ge", 0.162, 0.6638, 0.6364], ["O", 0.9257, 0.2796, 0.7801], ["O", 0.1784, 0.4923, 0.7478], ["O", 0.3108, 0.7973, 0.6597], ["O", 0.327, 0.6553, 0.961], ["O", 0.2567, 0.6876, 0.8035], ["In", 0.3245, 0.3443, 0.6964], ["O", 0.1379, 0.3229, 0.9601], ["Ge", 0.179, 0.6013, 0.8872], ["Ge", 0.8178, 0.8061, 0.6382], ["Ge", 0.3408, 0.2876, 0.639], ["O", 0.1641, 0.8312, 0.9634], ["O", 0.8447, 0.2048, 0.6233], ["Ge", 0.4346, 0.1275, 0.7903], ["O", 0.8489, 0.1617, 0.9612], ["O", 0.0451, 0.8032, 0.8366], ["In", 0.9379, 0.4259, 0.7464], ["O", 0.9561, 0.581, 0.7214], ["Ge", 0.9918, 0.1521, 0.9495], ["O", 0.0867, 0.627, 0.914], ["Ge", 0.5247, 0.358, 0.9459], ["Ge", 0.8462, 0.8713, 0.7531], ["In", 0.9875, 0.1655, 0.6443], ["Ge", 0.7173, 0.4204, 0.7976], ["In", 0.507, 0.8621, 0.7872], ["O", 0.3861, 0.4127, 0.743], ["O", 0.43, 0.9778, 0.9077], ["Ge", 0.7938, 0.1617, 0.6971], ["O", 0.6079, 0.5995, 0.8637], ["In", 0.4813, 0.8324, 0.9365], ["O", 0.3441, 0.6829, 0.9026], ["Ge", 0.0528, 0.0111, 0.8991], ["In", 0.9908, 0.9578, 0.6923], ["In", 0.8331, 0.3767, 0.6412], ["In", 0.2514, 0.8325, 0.8313], ["Ge", 0.4772, 0.0132, 0.8729], ["O", 0.1268, 0.6401, 0.8562], ["O", 0.9198, 0.8958, 0.8769], ["O", 0.0149, 0.0218, 0.964], ["O", 0.1104, 0.917, 0.918], ["In", 0.3066, 0.9971, 0.9392], ["O", 0.2959, 0.1282, 0.8067], ["O", 0.3251, 0.3218, 0.8446], ["O", 0.6948, 0.847, 0.6217], ["O", 0.4954, 0.6927, 0.8096], ["In", 0.2044, 0.082, 0.7461], ["O", 0.3382, 0.0316, 0.8547], ["Ge", 0.2489, 0.3925, 0.7631], ["O", 0.0064, 0.9012, 0.7405], ["O", 0.8834, 0.0199, 0.7732], ["O", 0.0966, 0.8485, 0.6878], ["O", 0.9086, 0.1064, 0.6847], ["O", 0.196, 0.2769, 0.6569], ["O", 0.6688, 0.3567, 0.6198], ["O", 0.5195, 0.5042, 0.9607], ["O", 0.7862, 0.6424, 0.9131], ["O", 0.5679, 0.4524, 0.7909], ["O", 0.8096, 0.5963, 0.8122], ["O", 0.9714, 0.963, 0.6467], ["In", 0.1627, 0.3185, 0.8674], ["O", 0.7663, 0.4598, 0.8716], ["Ge", 0.2687, 0.1453, 0.843], ["O", 0.8211, 0.3111, 0.6812], ["In", 0.9225, 0.5764, 0.8445], ["O", 0.9823, 0.2461, 0.8413], ["O", 0.0556, 0.1671, 0.6052], ["O", 0.9975, 0.1225, 0.9139], ["O", 0.3179, 0.1319, 0.6207], ["O", 0.161, 0.8095, 0.6188], ["In", 0.9835, 0.6964, 0.939], ["Ge", 0.6013, 0.6432, 0.6812], ["Ge", 0.3002, 0.6203, 0.7218], ["O", 0.4657, 0.9789, 0.9615], ["O", 0.6464, 0.1411, 0.8676], ["O", 0.8401, 0.6862, 0.6198], ["O", 0.4576, 0.7361, 0.7407], ["O", 0.2435, 0.423, 0.7993], ["O", 0.6122, 0.7948, 0.9104], ["O", 0.7568, 0.4293, 0.7615], ["Ge", 0.0814, 0.6909, 0.6974], ["O", 0.5809, 0.526, 0.7069], ["O", 0.8482, 0.4004, 0.8183], ["In", 0.5023, 0.7098, 0.8742], ["O", 0.7217, 0.7144, 0.7676], ["In", 0.3373, 0.9747, 0.6397], ["In", 0.6572, 0.6481, 0.8136], ["In", 0.143, 0.5053, 0.942], ["O", 0.2955, 0.5147, 0.6956], ["O", 0.1775, 0.1395, 0.7079], ["O", 0.2994, 0.6435, 0.6187]]}, "structure_after_r2scan": {"lattice_angstrom": [[9.567, 5.524, 0.0], [-9.567, 5.524, 0.0], [0.0, 0.0, 48.282]], "sites_fractional": [["Ga", 0.0043, 0.5001, 0.5797], ["Ga", 0.1645, 0.831, 0.5803], ["Ga", 0.0114, 0.0189, 0.579], ["Ga", 0.1723, 0.3201, 0.5816], ["Ga", 0.3269, 0.6605, 0.5802], ["Ga", 0.3395, 0.164, 0.5803], ["Ga", 0.4867, 0.4858, 0.5805], ["Ga", 0.6697, 0.8303, 0.5814], ["Ga", 0.5087, 0.9958, 0.5826], ["Ga", 0.6703, 0.3345, 0.5827], ["Ga", 0.8336, 0.6653, 0.5811], ["Ga", 0.8422, 0.1724, 0.5842], ["N", 0.1666, 0.6681, 0.5666], ["N", 0.339, 0.9955, 0.5691], ["N", 0.1838, 0.1667, 0.564], ["N", 0.3287, 0.4985, 0.5667], ["N", 0.5012, 0.8266, 0.5688], ["N", 0.5046, 0.3301, 0.5675], ["N", 0.6605, 0.6581, 0.5693], ["N", 0.8321, 0.9998, 0.5685], ["N", 0.6712, 0.1659, 0.5693], ["N", 0.8372, 0.5017, 0.5679], ["N", 0.0007, 0.8399, 0.5688], ["N", 0.0066, 0.3343, 0.5682], ["Ga", 0.1665, 0.6665, 0.5268], ["Ga", 0.3346, 0.0, 0.5279], ["Ga", 0.1691, 0.1675, 0.5255], ["Ga", 0.3321, 0.4994, 0.527], ["Ga", 0.5001, 0.8326, 0.5278], ["Ga", 0.5006, 0.3326, 0.5274], ["Ga", 0.6652, 0.6652, 0.5279], ["Ga", 0.8326, 0.0008, 0.5278], ["Ga", 0.6677, 0.1669, 0.5285], ["Ga", 0.8334, 0.4997, 0.5276], ["Ga", 0.0002, 0.8346, 0.5277], ["Ga", 0.0008, 0.3329, 0.5279], ["N", 0.0, 0.5, 0.5141], ["N", 0.1667, 0.8333, 0.5141], ["N", 0.0, 0.0, 0.5141], ["N", 0.1667, 0.3333, 0.5141], ["N", 0.3333, 0.6667, 0.5141], ["N", 0.3333, 0.1667, 0.5141], ["N", 0.5, 0.5, 0.5141], ["N", 0.6667, 0.8333, 0.5141], ["N", 0.5, 0.0, 0.5141], ["N", 0.6667, 0.3333, 0.5141], ["N", 0.8333, 0.6667, 0.5141], ["N", 0.8333, 0.1667, 0.5141], ["Ga", 0.0, 0.5, 0.4735], ["Ga", 0.1667, 0.8333, 0.4735], ["Ga", 0.0, 0.0, 0.4735], ["Ga", 0.1667, 0.3333, 0.4735], ["Ga", 0.3333, 0.6667, 0.4735], ["Ga", 0.3333, 0.1667, 0.4735], ["Ga", 0.5, 0.5, 0.4735], ["Ga", 0.6667, 0.8333, 0.4735], ["Ga", 0.5, 0.0, 0.4735], ["Ga", 0.6667, 0.3333, 0.4735], ["Ga", 0.8333, 0.6667, 0.4735], ["Ga", 0.8333, 0.1667, 0.4735], ["N", 0.1667, 0.6667, 0.4603], ["N", 0.3333, 1.0, 0.4603], ["N", 0.1667, 0.1667, 0.4603], ["N", 0.3333, 0.5, 0.4603], ["N", 0.5, 0.8333, 0.4603], ["N", 0.5, 0.3333, 0.4603], ["N", 0.6667, 0.6667, 0.4603], ["N", 0.8333, 1.0, 0.4603], ["N", 0.6667, 0.1667, 0.4603], ["N", 0.8333, 0.5, 0.4603], ["N", 0.0, 0.8333, 0.4603], ["N", 1.0, 0.3333, 0.4603], ["Ga", 0.1667, 0.6667, 0.4197], ["Ga", 0.3333, 1.0, 0.4197], ["Ga", 0.1667, 0.1667, 0.4197], ["Ga", 0.3333, 0.5, 0.4197], ["Ga", 0.5, 0.8333, 0.4197], ["Ga", 0.5, 0.3333, 0.4197], ["Ga", 0.6667, 0.6667, 0.4197], ["Ga", 0.8333, 1.0, 0.4197], ["Ga", 0.6667, 0.1667, 0.4197], ["Ga", 0.8333, 0.5, 0.4197], ["Ga", 0.0, 0.8333, 0.4197], ["Ga", 1.0, 0.3333, 0.4197], ["N", 0.0, 0.5, 0.4065], ["N", 0.1667, 0.8333, 0.4065], ["N", 0.0, 0.0, 0.4065], ["N", 0.1667, 0.3333, 0.4065], ["N", 0.3333, 0.6667, 0.4065], ["N", 0.3333, 0.1667, 0.4065], ["N", 0.5, 0.5, 0.4065], ["N", 0.6667, 0.8333, 0.4065], ["N", 0.5, 0.0, 0.4065], ["N", 0.6667, 0.3333, 0.4065], ["N", 0.8333, 0.6667, 0.4065], ["N", 0.8333, 0.1667, 0.4065], ["Ga", 0.0, 0.5, 0.366], ["Ga", 0.1667, 0.8333, 0.366], ["Ga", 0.0, 0.0, 0.366], ["Ga", 0.1667, 0.3333, 0.366], ["Ga", 0.3333, 0.6667, 0.366], ["Ga", 0.3333, 0.1667, 0.366], ["Ga", 0.5, 0.5, 0.366], ["Ga", 0.6667, 0.8333, 0.366], ["Ga", 0.5, 0.0, 0.366], ["Ga", 0.6667, 0.3333, 0.366], ["Ga", 0.8333, 0.6667, 0.366], ["Ga", 0.8333, 0.1667, 0.366], ["N", 0.1667, 0.6667, 0.3527], ["N", 0.3333, 1.0, 0.3527], ["N", 0.1667, 0.1667, 0.3527], ["N", 0.3333, 0.5, 0.3527], ["N", 0.5, 0.8333, 0.3527], ["N", 0.5, 0.3333, 0.3527], ["N", 0.6667, 0.6667, 0.3527], ["N", 0.8333, 1.0, 0.3527], ["N", 0.6667, 0.1667, 0.3527], ["N", 0.8333, 0.5, 0.3527], ["N", 0.0, 0.8333, 0.3527], ["N", 1.0, 0.3333, 0.3527], ["H", 0.3333, 1.0, 0.3316], ["H", 0.1667, 0.1667, 0.3316], ["H", 0.3333, 0.5, 0.3316], ["H", 0.5, 0.8333, 0.3316], ["H", 0.6667, 0.6667, 0.3316], ["H", 0.6667, 0.1667, 0.3316], ["H", 0.8333, 0.5, 0.3316], ["H", 0.0, 0.8333, 0.3316], ["H", 1.0, 0.3333, 0.3316], ["Ga", 0.9946, 0.5025, 0.001], ["Ga", 0.1639, 0.8317, 0.0013], ["Ga", 0.9974, 0.9975, 0.0014], ["Ga", 0.1626, 0.3335, 0.0001], ["Ga", 0.3306, 0.6683, 0.9994], ["Ga", 0.3332, 0.1705, 0.9997], ["Ga", 0.4995, 0.5029, 0.0], ["Ga", 0.6618, 0.8359, 0.001], ["Ga", 0.4948, 0.9986, 0.9987], ["Ga", 0.6663, 0.3355, 0.9989], ["Ga", 0.8305, 0.6702, 0.0019], ["Ga", 0.8309, 0.1662, 0.9991], ["N", 0.1653, 0.6661, 0.0141], ["N", 0.3311, 0.0039, 0.0128], ["N", 0.1672, 0.1695, 0.0129], ["N", 0.3308, 0.4995, 0.0123], ["N", 0.4943, 0.8343, 0.0137], ["N", 0.4987, 0.3353, 0.0129], ["N", 0.662, 0.6682, 0.0138], ["N", 0.8311, 0.0005, 0.0137], ["N", 0.6641, 0.1667, 0.0117], ["N", 0.8278, 0.501, 0.0138], ["N", 0.9992, 0.8344, 0.0146], ["N", 0.997, 0.3344, 0.0132], ["Ga", 0.1669, 0.6665, 0.0539], ["Ga", 0.3334, 0.0008, 0.0534], ["Ga", 0.1674, 0.1674, 0.0536], ["Ga", 0.333, 0.5001, 0.0533], ["Ga", 0.4988, 0.8335, 0.0537], ["Ga", 0.5001, 0.3336, 0.0535], ["Ga", 0.6659, 0.6669, 0.054], ["Ga", 0.8329, 0.0002, 0.0538], ["Ga", 0.6664, 0.1665, 0.0529], ["Ga", 0.8324, 0.4998, 0.0539], ["Ga", 0.0002, 0.8336, 0.0544], ["Ga", 0.9994, 0.3333, 0.0536], ["N", 0.0, 0.5, 0.067], ["N", 0.1667, 0.8333, 0.067], ["N", 0.0, 0.0, 0.067], ["N", 0.1667, 0.3333, 0.067], ["N", 0.3333, 0.6667, 0.067], ["N", 0.3333, 0.1667, 0.067], ["N", 0.5, 0.5, 0.067], ["N", 0.6667, 0.8333, 0.067], ["N", 0.5, 0.0, 0.067], ["N", 0.6667, 0.3333, 0.067], ["N", 0.8333, 0.6667, 0.067], ["N", 0.8333, 0.1667, 0.067], ["Ga", 0.0, 0.5, 0.1076], ["Ga", 0.1667, 0.8333, 0.1076], ["Ga", 0.0, 0.0, 0.1076], ["Ga", 0.1667, 0.3333, 0.1076], ["Ga", 0.3333, 0.6667, 0.1076], ["Ga", 0.3333, 0.1667, 0.1076], ["Ga", 0.5, 0.5, 0.1076], ["Ga", 0.6667, 0.8333, 0.1076], ["Ga", 0.5, 0.0, 0.1076], ["Ga", 0.6667, 0.3333, 0.1076], ["Ga", 0.8333, 0.6667, 0.1076], ["Ga", 0.8333, 0.1667, 0.1076], ["N", 0.1667, 0.6667, 0.1208], ["N", 0.3333, 1.0, 0.1208], ["N", 0.1667, 0.1667, 0.1208], ["N", 0.3333, 0.5, 0.1208], ["N", 0.5, 0.8333, 0.1208], ["N", 0.5, 0.3333, 0.1208], ["N", 0.6667, 0.6667, 0.1208], ["N", 0.8333, 1.0, 0.1208], ["N", 0.6667, 0.1667, 0.1208], ["N", 0.8333, 0.5, 0.1208], ["N", 0.0, 0.8333, 0.1208], ["N", 1.0, 0.3333, 0.1208], ["Ga", 0.1667, 0.6667, 0.1614], ["Ga", 0.3333, 1.0, 0.1614], ["Ga", 0.1667, 0.1667, 0.1614], ["Ga", 0.3333, 0.5, 0.1614], ["Ga", 0.5, 0.8333, 0.1614], ["Ga", 0.5, 0.3333, 0.1614], ["Ga", 0.6667, 0.6667, 0.1614], ["Ga", 0.8333, 1.0, 0.1614], ["Ga", 0.6667, 0.1667, 0.1614], ["Ga", 0.8333, 0.5, 0.1614], ["Ga", 0.0, 0.8333, 0.1614], ["Ga", 1.0, 0.3333, 0.1614], ["N", 0.0, 0.5, 0.1746], ["N", 0.1667, 0.8333, 0.1746], ["N", 0.0, 0.0, 0.1746], ["N", 0.1667, 0.3333, 0.1746], ["N", 0.3333, 0.6667, 0.1746], ["N", 0.3333, 0.1667, 0.1746], ["N", 0.5, 0.5, 0.1746], ["N", 0.6667, 0.8333, 0.1746], ["N", 0.5, 0.0, 0.1746], ["N", 0.6667, 0.3333, 0.1746], ["N", 0.8333, 0.6667, 0.1746], ["N", 0.8333, 0.1667, 0.1746], ["Ga", 0.0, 0.5, 0.2152], ["Ga", 0.1667, 0.8333, 0.2152], ["Ga", 0.0, 0.0, 0.2152], ["Ga", 0.1667, 0.3333, 0.2152], ["Ga", 0.3333, 0.6667, 0.2152], ["Ga", 0.3333, 0.1667, 0.2152], ["Ga", 0.5, 0.5, 0.2152], ["Ga", 0.6667, 0.8333, 0.2152], ["Ga", 0.5, 0.0, 0.2152], ["Ga", 0.6667, 0.3333, 0.2152], ["Ga", 0.8333, 0.6667, 0.2152], ["Ga", 0.8333, 0.1667, 0.2152], ["N", 0.1667, 0.6667, 0.2284], ["N", 0.3333, 1.0, 0.2284], ["N", 0.1667, 0.1667, 0.2284], ["N", 0.3333, 0.5, 0.2284], ["N", 0.5, 0.8333, 0.2284], ["N", 0.5, 0.3333, 0.2284], ["N", 0.6667, 0.6667, 0.2284], ["N", 0.8333, 1.0, 0.2284], ["N", 0.6667, 0.1667, 0.2284], ["N", 0.8333, 0.5, 0.2284], ["N", 0.0, 0.8333, 0.2284], ["N", 1.0, 0.3333, 0.2284], ["H", 0.3333, 1.0, 0.2496], ["H", 0.1667, 0.1667, 0.2496], ["H", 0.3333, 0.5, 0.2496], ["H", 0.5, 0.8333, 0.2496], ["H", 0.6667, 0.6667, 0.2496], ["H", 0.6667, 0.1667, 0.2496], ["H", 0.8333, 0.5, 0.2496], ["H", 0.0, 0.8333, 0.2496], ["H", 1.0, 0.3333, 0.2496], ["O", 0.0378, 0.0281, 0.8313], ["O", 0.3795, 0.1132, 0.7565], ["O", 0.699, 0.0596, 0.8008], ["O", 0.5024, 0.9618, 0.6207], ["O", 0.6326, 0.9606, 0.7536], ["O", 0.775, 0.735, 0.6724], ["Ge", 0.6001, 0.8656, 0.7198], ["O", 0.6114, 0.0105, 0.701], ["O", 0.2246, 0.7203, 0.7156], ["O", 0.6341, 0.8259, 0.9637], ["Ge", 0.2802, 0.5711, 0.8173], ["O", 0.1051, 0.4122, 0.8983], ["O", 0.7752, 0.8742, 0.7234], ["O", 0.0158, 0.5164, 0.6183], ["O", 0.1785, 0.1295, 0.879], ["O", 0.9847, 0.5145, 0.9635], ["O", 0.5078, 0.5877, 0.6494], ["In", 0.7565, 0.1892, 0.8357], ["O", 0.6551, 0.3419, 0.9608], ["Ge", 0.7952, 0.1091, 0.7676], ["O", 0.3592, 0.1909, 0.9585], ["O", 0.8332, 0.6999, 0.9646], ["O", 0.3542, 0.3811, 0.6094], ["O", 0.0424, 0.594, 0.6668], ["In", 0.6765, 0.6991, 0.9399], ["O", 0.4185, 0.8343, 0.8543], ["O", 0.8294, 0.2061, 0.7334], ["Ge", 0.9091, 0.8631, 0.8434], ["O", 0.2833, 0.5288, 0.8523], ["In", 0.0469, 0.1967, 0.8065], ["O", 0.4238, 0.2938, 0.6693], ["Ge", 0.6496, 0.4977, 0.8886], ["O", 0.5561, 0.7667, 0.6878], ["O", 0.5591, 0.2147, 0.8081], ["In", 0.5988, 0.4976, 0.7487], ["In", 0.4789, 0.7683, 0.6439], ["O", 0.7478, 0.8167, 0.8301], ["O", 0.3843, 0.9267, 0.7984], ["O", 0.1438, 0.2008, 0.7688], ["O", 0.5123, 0.3667, 0.9102], ["Ge", 0.1587, 0.6653, 0.6371], ["O", 0.9328, 0.2748, 0.7799], ["O", 0.1672, 0.4767, 0.7451], ["O", 0.309, 0.7966, 0.6601], ["O", 0.3227, 0.6533, 0.9611], ["O", 0.1921, 0.6508, 0.805], ["In", 0.2908, 0.32, 0.6968], ["O", 0.1366, 0.3202, 0.96], ["Ge", 0.1642, 0.5895, 0.8874], ["Ge", 0.8092, 0.7943, 0.6375], ["Ge", 0.3324, 0.2836, 0.6393], ["O", 0.1558, 0.8248, 0.9637], ["O", 0.8408, 0.2049, 0.6225], ["Ge", 0.4061, 0.094, 0.7911], ["O", 0.8459, 0.1595, 0.9611], ["O", 0.005, 0.776, 0.8376], ["In", 0.9269, 0.4179, 0.7496], ["O", 0.9381, 0.5593, 0.7221], ["Ge", 0.9895, 0.1507, 0.9497], ["O", 0.0792, 0.6214, 0.9145], ["Ge", 0.5154, 0.3484, 0.9465], ["Ge", 0.8363, 0.8535, 0.757], ["In", 0.974, 0.155, 0.6438], ["Ge", 0.6838, 0.3948, 0.7985], ["In", 0.5258, 0.8655, 0.7898], ["O", 0.3718, 0.3995, 0.7405], ["O", 0.4104, 0.9564, 0.9077], ["Ge", 0.78, 0.1556, 0.6977], ["O", 0.5712, 0.5637, 0.8644], ["In", 0.4756, 0.8265, 0.9366], ["O", 0.3299, 0.6651, 0.9026], ["Ge", 0.0404, 0.0011, 0.8998], ["In", 0.9589, 0.9407, 0.6921], ["In", 0.8303, 0.3761, 0.6413], ["In", 0.22, 0.8163, 0.8298], ["Ge", 0.4513, 0.9877, 0.8726], ["O", 0.105, 0.6284, 0.8575], ["O", 0.8994, 0.8857, 0.8793], ["O", 0.0118, 0.0189, 0.9637], ["O", 0.1026, 0.909, 0.9176], ["In", 0.2983, 0.989, 0.9399], ["O", 0.2483, 0.0542, 0.8077], ["O", 0.2561, 0.2743, 0.8355], ["O", 0.6863, 0.8356, 0.6214], ["O", 0.4634, 0.6788, 0.8094], ["In", 0.1761, 0.0497, 0.7473], ["O", 0.3076, 0.0033, 0.8558], ["Ge", 0.2369, 0.3792, 0.7617], ["O", 0.9947, 0.8618, 0.7525], ["O", 0.8798, 0.01, 0.7751], ["O", 0.0727, 0.8392, 0.6949], ["O", 0.8904, 0.0979, 0.684], ["O", 0.1825, 0.2676, 0.6567], ["O", 0.6639, 0.3511, 0.6198], ["O", 0.5127, 0.4974, 0.9605], ["O", 0.7673, 0.6223, 0.9123], ["O", 0.536, 0.4306, 0.7899], ["O", 0.7677, 0.5649, 0.8149], ["O", 0.9586, 0.9534, 0.6469], ["In", 0.1431, 0.3045, 0.8683], ["O", 0.7414, 0.4338, 0.8712], ["Ge", 0.2243, 0.105, 0.8423], ["O", 0.7999, 0.2999, 0.6809], ["In", 0.8993, 0.5528, 0.8443], ["O", 0.967, 0.2377, 0.8421], ["O", 0.0539, 0.1619, 0.6055], ["O", 0.9954, 0.1217, 0.9139], ["O", 0.3177, 0.1318, 0.6208], ["O", 0.1629, 0.8127, 0.6191], ["In", 0.9757, 0.686, 0.9399], ["Ge", 0.5928, 0.6271, 0.6809], ["Ge", 0.2914, 0.6103, 0.7204], ["O", 0.4619, 0.9758, 0.9612], ["O", 0.6197, 0.1179, 0.8674], ["O", 0.8378, 0.6796, 0.6189], ["O", 0.4512, 0.7239, 0.7385], ["O", 0.232, 0.4229, 0.7968], ["O", 0.6006, 0.7842, 0.9095], ["O", 0.7352, 0.4112, 0.7629], ["Ge", 0.0638, 0.6801, 0.6996], ["O", 0.5892, 0.5218, 0.7072], ["O", 0.823, 0.3784, 0.8172], ["In", 0.4854, 0.6937, 0.874], ["O", 0.6928, 0.7016, 0.7696], ["In", 0.3432, 0.9771, 0.6395], ["In", 0.6157, 0.6167, 0.8146], ["In", 0.1397, 0.5014, 0.9423], ["O", 0.2956, 0.5108, 0.6937], ["O", 0.1403, 0.118, 0.7105], ["O", 0.2955, 0.6423, 0.6189]]}, "definitions": "The barrier for holes is the channel's valence edge less the insulator's, and that for electrons is the insulator's conduction edge less the channel's. By our own rule, the glass's valence edge passes over one filled level for every 20 anions, which in oxides usually puts it 0.2 to 0.7 eV under the highest, and with nitrogen can put it further. Its conduction edge passes over up to as many empty levels that are spread over fewer than ten atoms.", "run_times": ["r²SCAN and HSE06 on the channel's crystal (4 atoms): 11 s on 16 vCPUs (Intel Xeon).", "melt, quench and vibrations of the glass with PET-MAD, 6 runs (110 atoms): 1,617 to 2,341 s each on 4 vCPUs (AMD EPYC).", "r²SCAN relaxation of the glass in the DFT code, 6 runs (110 atoms): 145 to 661 s each on 16 vCPUs (AMD EPYC).", "levels of the glass in the DFT code, once with HSE06 and twice with dielectric-dependent PBE0, 6 runs (110 atoms): 272 to 592 s each on 16 vCPUs (AMD EPYC, Intel Xeon).", "melt and quench of the insulator on the channel with PET-MAD, 10 runs (298 atoms): 800 to 2,537 s each on 16 vCPUs (AMD EPYC, Intel Xeon).", "r²SCAN relaxation of the stack in the DFT code, 10 runs (388 atoms): 312 to 782 s each on 16 vCPUs (AMD EPYC, Intel Xeon)."]}